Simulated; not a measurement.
{"material": "amorphous SiO₂/largely crystalline HfO₂ with an oxide layer of 50% Bi and 50% Rb", "family": "dipole layers between amorphous silica and largely crystalline hafnia", "design": {"dopant": "Rb", "codopant": "Bi", "share": 50}, "added_cations_1e14_per_cm2": {"Bi": 3.63, "Rb": 3.63}, "method": "Learned potentials made this structure. NEP89 quenched the two films, and PET-MAD relaxed them, and then, with every mass set to 25 u, melted the middle of the stack at 5000 K, held it at 3200 K for 4.5 ps, cooled it to 1400 K in 9 ps and then to 100 K, and relaxed it. r²SCAN at 500 eV (PAW, Γ point, dipole correction) then relaxed it for up to 12 steps, towards 0.12 eV/Å. Atoms tagged 0 stayed where the potentials put them, and those tagged 2 moved as one body. The undoped stacks' and crystalline oxides' values were calculated beforehand in the DFT code, with the same PAW files. A threshold shift is the vacuum step of a blank, which is the same stack with a layer of HfO₂, less this stack's.", "check_against_measurements": "This method missed its check: for six elements, differences between mean shifts were 0.32 V off, where 0.25 was allowed and predicting no change gives 0.44. That supports a large change's direction, and not its size. The other quantities are unchecked. No measured shift was compared for Bi. No measured shift was compared for Rb.", "limits": "There is no silicon channel, gate metal or fixed charge, and the layer was put at the interface by hand. The potentials have no explicit long-range electrostatics. PET-MAD's energies favour large dipoles more than r²SCAN's do, so it probably exaggerates differences between layers. The slab's free faces can set its gap. The melt's height is fixed by an assumed volume for each oxide, which the added thickness mostly repeats.", "note": "This is one small glass. Its step scatters from glass to glass by 0.6 to 1.2 V, depending on the layer, so only the mean of many is a prediction. A state's shares are as the DFT code divides it among the atoms, and another division would give other shares.", "zero_of_the_shifts": "The blank only adds HfO₂ to HfO₂, which should shift nothing, yet its vacuum step lies 0.26 ± 0.05 V from that of the stack with no layer, for an unknown cause. So the zero of these shifts is unsure by about that much, and those from the blank were mostly more negative than the measured ones.", "threshold_shift_of_all_cells_V": {"mean": -1.422, "standard_error": 0.084, "cells": 125, "mean_from_the_stack_with_no_layer": -1.171}, "r2SCAN": {"vacuum_step_hafnia_less_silica_eV": -0.243, "slab_gap_eV": 3.728, "highest_filled_state_shares": {"O": 0.86, "Si": 0.0, "Hf": 0.03, "Bi": 0.11, "Rb": 0.01}, "lowest_empty_state_shares": {"O": 0.4, "Si": 0.0, "Hf": 0.11, "Bi": 0.44, "Rb": 0.04}, "threshold_shift_V": -1.417, "largest_force_left_eV_per_angstrom": 0.108, "dopants": {"Bi": {"effective_coordination_number": 3.22, "oxygen_bond_angstrom": 2.141, "share_of_its_oxygens_on_Si": 0.17, "share_of_its_oxygens_on_Hf": 0.75}, "Rb": {"effective_coordination_number": 5.32, "oxygen_bond_angstrom": 2.885, "share_of_its_oxygens_on_Si": 0.5, "share_of_its_oxygens_on_Hf": 0.5}}, "Si_O_Si_bridges": 45, "oxygens_on_one_Si": 6, "O_O_bonds": 0}, "structure_from_the_learned_potentials": {"cell_angstrom": [10.5, 10.5, 30.0], "elements": "O O O O O O Si O O O O Si O Si O O O O O O Si Si O O O Si O O Si Si O O Si O O O Si Si O O O Si O Si O Si O O O O O Si Si Si O O Si Si O Si O Si O Si O O O Si O O O Si O Hf Hf O O Hf O Hf Hf O O Hf O O Hf O O O O O Hf Hf Hf O O O O O O Hf O Hf O O O Hf O Hf O Hf Hf Hf O O Hf O O O O O O Hf O O O O O O O O Hf O O O Hf Hf O O Hf Hf O O Bi O O Bi O O O Rb Rb O O Bi Rb O Rb Bi", "tags": "0111001010010010101010111001010000101100101101000110011100100100110111011222112211222222211111112221222212221112211111212111122211211221212221111111111111111111", "positions_angstrom": [[5.513, 0.102, 5.784], [9.849, 0.475, 10.04], [10.474, 6.329, 12.347], [6.19, 7.042, 10.512], [1.048, 9.253, 6.548], [4.401, 6.578, 8.672], [4.321, 3.625, 9.942], [0.268, 1.223, 5.743], [4.262, 0.037, 11.89], [9.171, 1.807, 7.729], [7.974, 6.078, 5.615], [3.558, 1.498, 11.709], [6.774, 4.021, 6.593], [9.333, 6.546, 8.356], [6.645, 0.894, 12.856], [2.059, 8.61, 8.861], [9.473, 8.674, 11.299], [5.366, 3.629, 8.675], [9.292, 6.448, 9.972], [2.837, 3.448, 9.234], [5.055, 7.703, 9.594], [8.251, 4.642, 6.393], [4.319, 4.729, 11.176], [7.942, 6.777, 12.32], [3.284, 2.102, 13.112], [6.03, 10.327, 8.798], [4.247, 4.987, 6.63], [6.413, 0.056, 10.352], [10.263, 1.562, 8.882], [2.282, 8.298, 10.388], [8.074, 7.434, 7.802], [4.642, 2.486, 6.376], [9.298, 1.867, 6.109], [9.106, 3.44, 5.671], [10.196, 0.338, 12.605], [2.879, 0.58, 6.283], [5.9, 10.34, 11.924], [1.436, 5.839, 11.805], [4.71, 0.629, 8.257], [7.489, 8.835, 5.688], [9.256, 2.769, 13.453], [4.408, 0.924, 6.667], [1.687, 6.805, 10.535], [9.987, 1.393, 13.855], [7.22, 0.104, 7.744], [4.116, 5.265, 12.786], [5.75, 8.758, 8.561], [9.016, 5.047, 7.783], [2.831, 7.26, 6.727], [2.107, 1.67, 10.917], [1.444, 9.407, 11.238], [1.318, 0.357, 6.663], [1.547, 7.996, 7.454], [1.635, 3.102, 10.297], [2.691, 6.136, 12.782], [1.408, 4.279, 11.385], [7.268, 7.373, 6.368], [4.265, 6.544, 7.05], [6.182, 8.816, 12.441], [5.257, 3.793, 7.062], [1.049, 0.831, 8.2], [6.395, 7.249, 12.106], [5.643, 7.14, 6.408], [7.098, 10.354, 6.133], [4.665, 2.274, 10.771], [3.897, 8.286, 10.596], [0.276, 7.023, 7.736], [10.391, 10.019, 11.267], [5.369, 6.325, 12.943], [0.186, 2.948, 9.583], [8.124, 0.929, 5.471], [9.303, 7.079, 11.478], [2.337, 9.886, 20.843], [0.49, 1.91, 24.098], [0.491, 7.165, 24.097], [5.743, 3.063, 24.52], [9.186, 10.001, 20.935], [5.818, 3.843, 18.896], [9.244, 8.314, 24.521], [9.242, 9.75, 22.993], [0.451, 0.41, 20.37], [9.239, 4.585, 20.842], [2.236, 8.312, 24.523], [7.49, 7.166, 24.102], [7.49, 0.661, 22.512], [3.99, 0.66, 22.51], [2.241, 4.499, 23.0], [5.741, 8.314, 24.529], [9.241, 5.872, 24.47], [5.719, 4.983, 20.817], [7.194, 10.144, 18.64], [2.093, 7.19, 20.656], [7.693, 6.169, 20.413], [4.533, 1.412, 17.131], [7.591, 0.612, 20.253], [0.643, 9.692, 18.861], [7.494, 3.387, 22.705], [3.991, 5.912, 22.515], [0.494, 5.903, 22.517], [5.686, 3.062, 17.096], [0.492, 3.378, 22.708], [3.99, 7.163, 24.101], [5.738, 0.623, 24.467], [2.24, 9.748, 22.992], [3.985, 4.94, 18.8], [0.491, 8.627, 22.698], [2.244, 5.87, 24.471], [5.742, 4.503, 22.996], [4.113, 7.797, 19.314], [3.882, 0.656, 20.369], [9.434, 7.068, 20.151], [5.74, 9.751, 22.997], [9.244, 4.501, 22.999], [9.073, 3.499, 18.942], [9.23, 3.405, 16.969], [7.553, 4.983, 18.738], [2.465, 3.474, 19.01], [5.704, 10.385, 20.863], [2.239, 3.06, 24.528], [2.392, 8.329, 16.873], [3.991, 3.386, 22.711], [1.159, 6.698, 18.467], [1.984, 1.768, 19.966], [3.872, 6.139, 20.441], [6.659, 7.586, 19.647], [9.24, 0.62, 24.465], [3.992, 8.634, 22.712], [0.49, 0.653, 22.513], [2.364, 4.654, 20.844], [7.204, 2.53, 19.644], [7.49, 5.913, 22.517], [9.571, 1.628, 19.529], [2.58, 2.828, 14.835], [9.241, 3.062, 24.525], [5.739, 5.872, 24.47], [2.718, 2.963, 17.112], [7.491, 1.917, 24.094], [2.197, 8.442, 18.887], [7.49, 8.634, 22.71], [2.239, 0.618, 24.464], [3.99, 1.913, 24.096], [0.518, 5.898, 20.303], [3.454, 1.16, 15.57], [4.026, 10.328, 18.484], [5.722, 8.699, 18.126], [5.995, 0.395, 16.168], [8.97, 0.633, 14.931], [7.081, 1.641, 14.889], [0.961, 1.578, 14.475], [4.391, 2.357, 19.361], [3.977, 4.32, 14.054], [0.385, 1.018, 16.972], [9.168, 8.282, 17.622], [10.364, 6.501, 15.908], [0.541, 4.197, 18.981], [1.834, 6.274, 16.467], [2.681, 9.5, 14.2], [1.111, 4.222, 15.028], [7.825, 2.967, 11.119], [9.575, 4.59, 15.18]]}, "structure_after_r2SCAN": {"cell_angstrom": [10.5, 10.5, 30.0], "elements": "O O O O O O Si O O O O Si O Si O O O O O O Si Si O O O Si O O Si Si O O Si O O O Si Si O O O Si O Si O Si O O O O O Si Si Si O O Si Si O Si O Si O Si O O O Si O O O Si O Hf Hf O O Hf O Hf Hf O O Hf O O Hf O O O O O Hf Hf Hf O O O O O O Hf O Hf O O O Hf O Hf O Hf Hf Hf O O Hf O O O O O O Hf O O O O O O O O Hf O O O Hf Hf O O Hf Hf O O Bi O O Bi O O O Rb Rb O O Bi Rb O Rb Bi", "tags": "0111001010010010101010111001010000101100101101000110011100100100110111011222112211222222211111112221222212221112211111212111122211211221212221111111111111111111", "positions_angstrom": [[5.513, 0.102, 5.784], [9.872, 0.468, 10.038], [10.547, 6.339, 12.341], [6.242, 7.056, 10.484], [1.048, 9.253, 6.548], [4.401, 6.578, 8.672], [4.33, 3.618, 9.934], [0.268, 1.223, 5.743], [4.324, 0.073, 11.934], [9.171, 1.807, 7.729], [7.974, 6.078, 5.615], [3.609, 1.515, 11.681], [6.774, 4.021, 6.593], [9.333, 6.546, 8.356], [6.752, 0.939, 12.823], [2.059, 8.61, 8.861], [9.553, 8.703, 11.336], [5.366, 3.629, 8.675], [9.334, 6.484, 9.971], [2.837, 3.448, 9.234], [5.078, 7.697, 9.591], [8.251, 4.642, 6.393], [4.397, 4.718, 11.164], [8.009, 6.813, 12.302], [3.381, 2.272, 13.009], [6.03, 10.327, 8.798], [4.247, 4.987, 6.63], [6.432, 0.071, 10.337], [10.263, 1.562, 8.882], [2.324, 8.302, 10.385], [8.074, 7.434, 7.802], [4.642, 2.486, 6.376], [9.298, 1.867, 6.109], [9.106, 3.44, 5.671], [10.343, 0.418, 12.587], [2.879, 0.58, 6.283], [5.97, 10.389, 11.927], [1.508, 5.83, 11.808], [4.71, 0.629, 8.257], [7.489, 8.835, 5.688], [9.518, 2.891, 13.411], [4.408, 0.924, 6.667], [1.76, 6.799, 10.538], [10.222, 1.507, 13.824], [7.22, 0.104, 7.744], [4.227, 5.278, 12.765], [5.75, 8.758, 8.561], [9.016, 5.047, 7.783], [2.831, 7.26, 6.727], [2.137, 1.651, 10.909], [1.507, 9.421, 11.23], [1.318, 0.357, 6.663], [1.547, 7.996, 7.454], [1.651, 3.086, 10.307], [2.778, 6.094, 12.769], [1.442, 4.279, 11.374], [7.268, 7.373, 6.368], [4.265, 6.544, 7.05], [6.258, 8.855, 12.412], [5.257, 3.793, 7.062], [1.049, 0.831, 8.2], [6.469, 7.294, 12.074], [5.643, 7.14, 6.408], [7.098, 10.354, 6.133], [4.693, 2.243, 10.694], [3.936, 8.307, 10.587], [0.276, 7.023, 7.736], [10.466, 10.052, 11.277], [5.444, 6.374, 12.904], [0.201, 2.94, 9.586], [8.124, 0.929, 5.471], [9.38, 7.108, 11.482], [2.896, 10.062, 20.766], [1.053, 2.119, 24.019], [1.054, 7.374, 24.017], [6.306, 3.272, 24.44], [9.75, 10.193, 20.845], [6.348, 3.992, 18.78], [9.807, 8.523, 24.442], [9.804, 9.959, 22.913], [1.012, 0.595, 20.295], [9.78, 4.772, 20.758], [2.798, 8.521, 24.443], [8.053, 7.375, 24.022], [8.053, 0.869, 22.432], [4.553, 0.869, 22.43], [2.804, 4.708, 22.92], [6.304, 8.523, 24.45], [9.804, 6.081, 24.39], [6.269, 5.174, 20.718], [7.751, 10.362, 18.543], [2.666, 7.38, 20.545], [8.217, 6.349, 20.33], [4.868, 1.577, 17.071], [8.152, 0.797, 20.179], [1.255, 9.923, 18.75], [8.057, 3.596, 22.626], [4.553, 6.121, 22.435], [1.056, 6.112, 22.438], [6.143, 3.172, 16.995], [1.055, 3.586, 22.628], [4.553, 7.372, 24.022], [6.3, 0.831, 24.387], [2.802, 9.956, 22.912], [4.508, 5.092, 18.713], [1.053, 8.836, 22.619], [2.806, 6.079, 24.392], [6.305, 4.712, 22.916], [4.705, 7.967, 19.235], [4.427, 0.838, 20.311], [9.964, 7.259, 20.152], [6.303, 9.96, 22.918], [9.807, 4.71, 22.919], [9.602, 3.694, 18.911], [9.712, 3.6, 16.936], [8.071, 5.151, 18.654], [2.971, 3.649, 18.981], [6.262, 10.568, 20.77], [2.801, 3.268, 24.448], [2.981, 8.383, 16.795], [4.554, 3.594, 22.631], [1.585, 6.958, 18.408], [2.542, 1.977, 19.995], [4.438, 6.306, 20.356], [7.264, 7.782, 19.498], [9.802, 0.829, 24.386], [4.554, 8.843, 22.633], [1.053, 0.862, 22.434], [2.913, 4.852, 20.769], [7.736, 2.712, 19.57], [8.052, 6.122, 22.438], [10.123, 1.823, 19.469], [2.837, 2.905, 14.817], [9.804, 3.271, 24.445], [6.302, 6.081, 24.39], [3.128, 3.065, 17.071], [8.054, 2.125, 24.015], [2.78, 8.634, 18.817], [8.053, 8.843, 22.631], [2.802, 0.826, 24.384], [4.552, 2.121, 24.016], [1.054, 6.109, 20.239], [3.82, 1.268, 15.478], [4.485, 10.476, 18.424], [6.274, 8.916, 18.021], [6.324, 0.5, 16.151], [9.193, 0.767, 14.899], [7.317, 1.751, 14.833], [1.205, 1.625, 14.443], [4.91, 2.516, 19.26], [4.22, 4.37, 14.062], [0.544, 1.135, 16.91], [9.707, 8.423, 17.647], [10.828, 6.667, 15.838], [1.081, 4.414, 18.904], [2.271, 6.375, 16.477], [2.827, 9.577, 14.278], [1.405, 4.315, 14.932], [7.892, 3.039, 11.2], [9.924, 4.781, 15.167]]}, "run_times": ["melt and quench of 2 cells with the learned potential PET-MAD, 64 runs (160 atoms): 1,852 to 6,949 s each on 4 vCPUs (AMD EPYC, Intel Xeon).", "r²SCAN relaxation, 125 runs (160 atoms): 99 to 931 s each on 16 vCPUs (AMD EPYC, Intel Xeon).", "HSE06 single point, 3 runs (160 atoms): 389 to 431 s each on 16 vCPUs (AMD EPYC)."]}